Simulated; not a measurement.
{"formula": "BaCdO2", "space_group": "Pnma", "property": "electronic permittivity and Born charges", "method": {"name": "HSE06 perturbation theory, with the ions held, on the structure from r²SCAN", "program": "dft", "known_error": "In our tests of HSE06 on 19 crystals without moments, the electronic permittivity was typically 2% from the measured one, and at worst 35% too low."}, "notes": ["The indices and the reflectance, at normal incidence, hold well below the gap and above the vibrations, and the polarisability is by Clausius and Mossotti's relation. A single permittivity is a mean over directions, and the single index and the reflectance follow from the mean electronic permittivity. The principal indices are listed lowest first, and the birefringence is their spread.", "Tensors have x along a and y in the plane of a and b, and a Born tensor is that of the atom at its site's listed position, with a row for each direction of the field. An element's sites are numbered in the structure's order.", "The structure's stability wasn't tested in HSE06.", "The remaining notes are on the crystal's structure and ground state.", "The gap of an oxide of Zn, Cd, In or tetravalent Sn in r²SCAN is often half the real one."], "caution": "Some of these results are doubtful; see the notes after them.", "values": {"electronic_permittivity": 4.31, "refractive_index": 2.08, "principal_refractive_indices": [2.067, 2.077, 2.086], "birefringence": 0.019, "reflectance_below_the_gap": 0.122, "electronic_polarisability_Å3_per_formula_unit": 8.48, "electronic_permittivity_tensor": [[4.31, 0, 0], [0, 4.27, 0], [0, 0, 4.35]], "born_charges_e": [{"site": "Ba", "mean": 2.7, "tensor": [[2.75, 0, -0.03], [0, 2.87, 0], [-0.13, 0, 2.47]]}, {"site": "Cd", "mean": 2.29, "tensor": [[2.26, 0, 0.14], [0, 2.12, 0], [0.22, 0, 2.49]]}, {"site": "O1", "mean": -2.53, "tensor": [[-2.75, 0, -0.19], [0, -2.33, 0], [-0.03, 0, -2.5]]}, {"site": "O2", "mean": -2.46, "tensor": [[-2.26, 0, 0.05], [0, -2.67, 0], [0.13, 0, -2.46]]}]}, "structure": {"cell": {"a": 6.162, "b": 3.67, "c": 11.968}, "sites": [["Ba", "4c", 0.1024, 0.25, 0.1425], ["Cd", "4c", 0.4072, 0.25, 0.8931], ["O", "4c", 0.1451, 0.25, 0.749], ["O", "4c", 0.2192, 0.25, 0.4819]], "relaxed_in": "r²SCAN", "starting_structure": "a measured one from the Crystallography Open Database"}, "ground_state": {"method": "r²SCAN", "program": "dft", "energy_above_hull_meV_per_atom": 0, "magnetic_order": "none"}, "notes_on_the_results": {"notes": ["Those differ slightly, which adds to the error of any difference between the runs, and can by itself fail a check.", "The field's k-mesh was a little too coarse. So HSE06's response is corrected by two thirds of the change that r²SCAN shows from that mesh to a converged one, since HSE06's electronic permittivity changed by about that share in our tests. Uncorrected, the mean electronic permittivity is 4.24.", "Where the gap without exact exchange is narrow or closed, as it is here, HSE06's electronic permittivity can be far off."]}, "run_times": {"this_property": ["HSE06 single point (16 atoms, 16 k-points): 14 s on 16 vCPUs (AMD EPYC).", "HSE06 DFPT permittivity and Born charges with their ground state (16 atoms, 16 k-points): 8.5 min on 16 vCPUs (AMD EPYC).", "r²SCAN DFPT permittivity and Born charges with their ground state (16 atoms, 16 k-points): 2.3 min on 4 vCPUs (AMD EPYC).", "r²SCAN DFPT permittivity and Born charges with their ground state (16 atoms, 60 k-points, further k-points of its own for the field's response): 50 s on 16 vCPUs (AMD EPYC).", "Together these used 2.7 vCPU-hours."]}}